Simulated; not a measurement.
{"formula": "KClO4", "space_group": "Pnma", "property": "permittivity and refractive index", "units": {}, "notes": ["The starting structure is a measured one from the Crystallography Open Database, with 24 atoms in the primitive cell.", "A method without structure_from relaxed the crystal itself. Its time sums all of its runs on this crystal, with any search of magnetic orders. A method with structure_from starts from that ground state, whose runs its time leaves out, and so does one with relaxed_again_from, which then relaxes the crystal by its own method. Runs on elements and free atoms, which many crystals share, are mostly left out too. Machines differ, so like runs' times can differ severalfold. K-points are counted before symmetry."], "notes_on_several_methods": [{"methods": ["B3LYP", "HSE06", "HSE06+D3", "HSEsol", "PBE0", "r²SCAN0", "r²SCANh"], "note": "The force constants come from a coarser k-mesh than usual, and are corrected by the change that r²SCAN shows between the two."}], "calculated": {"the local density approximation": [{"method": "LDA", "program": "our DFT code", "structure_from": "LDA", "calculation": "the dielectric response", "qualified_as": {"refractive index": "of the electrons alone, at long wavelengths", "birefringence": "of the electrons alone, at long wavelengths; in size"}, "values": {"static permittivity": 5.99, "electronic permittivity": 2.43, "refractive index": 1.56, "birefringence": 0.0037}, "details": {"static permittivity": "a mean over directions, with 5.23 along a, 7.51 along b and 5.24 along c of the calculated Pnma cell", "electronic permittivity": "a mean over directions, with 2.43 along a, 2.43 along b and 2.42 along c of the calculated Pnma cell"}, "vCPU_hours": 0.089, "longest_run": "Our DFT code, LDA DFPT Γ-point phonons, permittivity and Born charges with their ground state (24 atoms, 36 k-points, further k-points of its own for the field's response): 20 s on 16 vCPUs (AMD EPYC)"}], "GGAs": [{"method": "BLYP", "program": "our DFT code", "structure_from": "BLYP", "calculation": "the dielectric response", "qualified_as": {"refractive index": "of the electrons alone, at long wavelengths", "birefringence": "of the electrons alone, at long wavelengths; in size"}, "caution": "Some of these results are doubtful; see the notes after them.", "values": {"electronic permittivity": 2.13, "refractive index": 1.46, "birefringence": 0.00469}, "details": {"electronic permittivity": "a mean over directions, with 2.12 along a, 2.14 along b and 2.13 along c of the calculated Pnma cell"}, "vCPU_hours": 0.19, "longest_run": "Our DFT code, BLYP DFPT Γ-point phonons, permittivity and Born charges with their ground state (24 atoms, 24 k-points, further k-points of its own for the field's response): 43 s on 16 vCPUs (AMD EPYC)", "notes_on_the_results": {"notes": ["The static permittivity is too unsure to count as a result. It rests on a polar vibration so soft, at 36 cm⁻¹, that a small error in the forces would change it by more than a fifth."]}}, {"method": "PBE", "program": "our DFT code", "structure_from": "PBE", "calculation": "the dielectric response", "qualified_as": {"refractive index": "of the electrons alone, at long wavelengths", "birefringence": "of the electrons alone, at long wavelengths; in size"}, "values": {"static permittivity": 8.02, "electronic permittivity": 2.16, "refractive index": 1.47, "birefringence": 0.00438}, "details": {"static permittivity": "a mean over directions, with 6.36 along a, 11.1 along b and 6.66 along c of the calculated Pnma cell", "electronic permittivity": "a mean over directions, with 2.15 along a, 2.17 along b and 2.15 along c of the calculated Pnma cell"}, "vCPU_hours": 0.48, "longest_run": "Our DFT code, PBE DFPT Γ-point phonons, permittivity and Born charges with their ground state (24 atoms, 24 k-points): 1.8 min on 16 vCPUs (AMD EPYC)"}, {"method": "PBEsol", "program": "our DFT code", "structure_from": "PBEsol", "calculation": "the dielectric response", "qualified_as": {"refractive index": "of the electrons alone, at long wavelengths", "birefringence": "of the electrons alone, at long wavelengths; in size"}, "values": {"static permittivity": 7.4, "electronic permittivity": 2.26, "refractive index": 1.5, "birefringence": 0.00411}, "details": {"static permittivity": "a mean over directions, with 5.98 along a, 9.95 along b and 6.29 along c of the calculated Pnma cell", "electronic permittivity": "a mean over directions, with 2.26 along a, 2.27 along b and 2.26 along c of the calculated Pnma cell", "refractive index": "a mean over directions, with 1.5 along a, 1.51 along b and 1.5 along c of the calculated Pnma cell"}, "vCPU_hours": 0.11, "longest_run": "Our DFT code, PBEsol DFPT Γ-point phonons, permittivity and Born charges with their ground state (24 atoms, 24 k-points, further k-points of its own for the field's response): 25 s on 16 vCPUs (AMD EPYC)"}, {"method": "revPBE", "program": "our DFT code", "structure_from": "revPBE", "calculation": "the dielectric response", "qualified_as": {"refractive index": "of the electrons alone, at long wavelengths", "birefringence": "of the electrons alone, at long wavelengths; in size"}, "caution": "Some of these results are doubtful; see the notes after them.", "values": {"electronic permittivity": 2.01, "refractive index": 1.42, "birefringence": 0.00512}, "details": {"electronic permittivity": "a mean over directions, with 2.01 along a, 2.02 along b and 2.01 along c of the calculated Pnma cell"}, "vCPU_hours": 0.44, "longest_run": "Our DFT code, revPBE DFPT Γ-point phonons, permittivity and Born charges with their ground state (24 atoms, 24 k-points, 24-point k-mesh for the density and further k-points of its own for the field's response): 1.7 min on 16 vCPUs (Intel Xeon)", "notes_on_the_results": {"notes": ["The static permittivity is too unsure to count as a result. A polar vibration, at 26 cm⁻¹, is too near zero to tell whether the crystal would distort, since for such a vibration a real frequency under 29 cm⁻¹ can't be told from an imaginary one."]}}, {"method": "RPBE", "program": "our DFT code", "structure_from": "RPBE", "calculation": "the dielectric response", "qualified_as": {"refractive index": "of the electrons alone, at long wavelengths", "birefringence": "of the electrons alone, at long wavelengths; in size"}, "caution": "Some of these results are doubtful; see the notes after them.", "values": {"electronic permittivity": 2.01, "refractive index": 1.42, "birefringence": 0.00508}, "details": {"electronic permittivity": "a mean over directions, with 2.01 along a, 2.02 along b and 2.01 along c of the calculated Pnma cell"}, "vCPU_hours": 0.37, "longest_run": "Our DFT code, RPBE DFPT Γ-point phonons, permittivity and Born charges with their ground state (24 atoms, 24 k-points, 24-point k-mesh for the density and further k-points of its own for the field's response): 84 s on 16 vCPUs (Intel Xeon)", "notes_on_the_results": {"notes": ["The static permittivity is too unsure to count as a result. A polar vibration, at 29 cm⁻¹, is too near zero to tell whether the crystal would distort, since for such a vibration a real frequency under 29 cm⁻¹ can't be told from an imaginary one."]}}], "GGAs with dispersion forces": [{"method": "PBE+D3", "program": "our DFT code", "structure_from": "PBE+D3", "calculation": "the dielectric response", "qualified_as": {"refractive index": "of the electrons alone, at long wavelengths", "birefringence": "of the electrons alone, at long wavelengths; in size"}, "values": {"static permittivity": 6.18, "electronic permittivity": 2.24, "refractive index": 1.5, "birefringence": 0.00431}, "details": {"static permittivity": "a mean over directions, with 5.38 along a, 7.62 along b and 5.54 along c of the calculated Pnma cell", "electronic permittivity": "a mean over directions, with 2.24 along a, 2.25 along b and 2.24 along c of the calculated Pnma cell"}, "vCPU_hours": 0.42, "longest_run": "Our DFT code, PBE+D3 DFPT Γ-point phonons, permittivity and Born charges with their ground state (24 atoms, 24 k-points): 94 s on 16 vCPUs (AMD EPYC)"}, {"method": "revPBE+D3", "program": "our DFT code", "structure_from": "revPBE+D3", "calculation": "the dielectric response", "qualified_as": {"refractive index": "of the electrons alone, at long wavelengths", "birefringence": "of the electrons alone, at long wavelengths; in size"}, "values": {"static permittivity": 5.94, "electronic permittivity": 2.18, "refractive index": 1.48, "birefringence": 0.00534}, "details": {"static permittivity": "a mean over directions, with 5.3 along a, 6.98 along b and 5.52 along c of the calculated Pnma cell", "electronic permittivity": "a mean over directions, with 2.18 along a, 2.19 along b and 2.18 along c of the calculated Pnma cell"}, "vCPU_hours": 0.093, "longest_run": "Our DFT code, revPBE+D3 DFPT Γ-point phonons, permittivity and Born charges with their ground state (24 atoms, 24 k-points, further k-points of its own for the field's response): 21 s on 16 vCPUs (AMD EPYC)"}], "meta-GGAs": [{"method": "r²SCAN", "program": "our DFT code", "structure_from": "r²SCAN", "calculation": "the dielectric response", "qualified_as": {"refractive index": "of the electrons alone, at long wavelengths", "birefringence": "of the electrons alone, at long wavelengths; in size"}, "values": {"static permittivity": 5.83, "electronic permittivity": 2.2, "refractive index": 1.48, "birefringence": 0.00391}, "details": {"static permittivity": "a mean over directions, with 5.15 along a, 7.04 along b and 5.29 along c of the calculated Pnma cell", "electronic permittivity": "a mean over directions, with 2.19 along a, 2.2 along b and 2.19 along c of the calculated Pnma cell"}, "vCPU_hours": 0.2, "longest_run": "Our DFT code, r²SCAN DFPT Γ-point phonons, permittivity and Born charges with their ground state (24 atoms, 24 k-points, further k-points of its own for the field's response): 46 s on 16 vCPUs (Intel Xeon)"}, {"method": "r²SCAN", "program": "VASP 6.6.1", "structure_from": "r²SCAN", "calculation": "the dielectric response", "qualified_as": {"refractive index": "of the electrons alone, at long wavelengths", "birefringence": "of the electrons alone, at long wavelengths; in size"}, "notes": ["VASP calculated the response to a field from finite fields, and the vibrations at Γ from displacements in r²SCAN, for the crystal as our DFT code relaxed it."], "values": {"static permittivity": 5.82, "electronic permittivity": 2.19, "refractive index": 1.48, "birefringence": 0.004}, "details": {"static permittivity": "a mean over directions, with 5.18 along a, 7.04 along b and 5.25 along c of the calculated Pnma cell", "electronic permittivity": "a mean over directions, with 2.19 along a, 2.2 along b and 2.19 along c of the calculated Pnma cell"}}, {"method": "r²SCAN", "program": "our DFT code", "structure_from": "r²SCAN+rVV10", "calculation": "the dielectric response", "qualified_as": {"refractive index": "of the electrons alone, at long wavelengths", "birefringence": "of the electrons alone, at long wavelengths; in size"}, "values": {"electronic permittivity": 2.25, "refractive index": 1.5, "birefringence": 0.00401}, "details": {"electronic permittivity": "a mean over directions, with 2.25 along a, 2.26 along b and 2.25 along c of the calculated Pnma cell"}, "vCPU_hours": 0.71, "longest_run": "Our DFT code, r²SCAN+rVV10 finite-difference Γ-point phonons with their ground state (24 atoms, 36 k-points): 2.5 min on 16 vCPUs (AMD EPYC)", "time_is_shared_with": ["r²SCAN+rVV10"]}, {"method": "r²SCAN", "program": "our DFT code", "structure_from": "r²SCAN+D4", "calculation": "the dielectric response", "qualified_as": {"refractive index": "of the electrons alone, at long wavelengths", "birefringence": "of the electrons alone, at long wavelengths; in size"}, "values": {"electronic permittivity": 2.22, "refractive index": 1.49, "birefringence": 0.00397}, "details": {"electronic permittivity": "a mean over directions, with 2.22 along a, 2.23 along b and 2.22 along c of the calculated Pnma cell"}, "vCPU_hours": 0.24, "longest_run": "Our DFT code, r²SCAN+D4 finite-difference Γ-point phonons with their ground state (24 atoms, 24 k-points): 46 s on 16 vCPUs (AMD EPYC)", "time_is_shared_with": ["r²SCAN+D4"]}, {"method": "r²SCAN+D3", "program": "our DFT code", "structure_from": "r²SCAN+D3", "calculation": "the dielectric response", "qualified_as": {"refractive index": "of the electrons alone, at long wavelengths", "birefringence": "of the electrons alone, at long wavelengths; in size"}, "values": {"static permittivity": 5.49, "electronic permittivity": 2.23, "refractive index": 1.49, "birefringence": 0.004}, "details": {"static permittivity": "a mean over directions, with 4.96 along a, 6.46 along b and 5.04 along c of the calculated Pnma cell", "electronic permittivity": "a mean over directions, with 2.23 along a, 2.24 along b and 2.23 along c of the calculated Pnma cell", "refractive index": "a mean over directions, with 1.49 along a, 1.5 along b and 1.49 along c of the calculated Pnma cell"}, "vCPU_hours": 0.12, "longest_run": "Our DFT code, r²SCAN+D3 DFPT Γ-point phonons, permittivity and Born charges with their ground state (24 atoms, 24 k-points, further k-points of its own for the field's response): 27 s on 16 vCPUs (AMD EPYC)"}, {"method": "r²SCAN+D4", "program": "our DFT code", "structure_from": "r²SCAN+D4", "calculation": "the dielectric response", "values": {"static permittivity": 5.55}, "details": {"static permittivity": "a mean over directions, with 5 along a, 6.57 along b and 5.1 along c of the calculated Pnma cell"}, "vCPU_hours": 0.24, "longest_run": "Our DFT code, r²SCAN+D4 finite-difference Γ-point phonons with their ground state (24 atoms, 24 k-points): 46 s on 16 vCPUs (AMD EPYC)", "time_is_shared_with": ["r²SCAN"]}, {"method": "r²SCAN+rVV10", "program": "our DFT code", "structure_from": "r²SCAN+rVV10", "calculation": "the dielectric response", "values": {"static permittivity": 5.34}, "details": {"static permittivity": "a mean over directions, with 4.9 along a, 6.19 along b and 4.93 along c of the calculated Pnma cell"}, "vCPU_hours": 0.71, "longest_run": "Our DFT code, r²SCAN+rVV10 finite-difference Γ-point phonons with their ground state (24 atoms, 36 k-points): 2.5 min on 16 vCPUs (AMD EPYC)", "time_is_shared_with": ["r²SCAN"]}], "hybrid functionals": [{"method": "B3LYP", "program": "our DFT code", "structure_from": "B3LYP", "calculation": "the dielectric response", "qualified_as": {"refractive index": "of the electrons alone, at long wavelengths", "birefringence": "of the electrons alone, at long wavelengths; in size"}, "values": {"static permittivity": 7.26, "electronic permittivity": 2.07, "refractive index": 1.44, "birefringence": 0.003}, "details": {"static permittivity": "a mean over directions, with 5.73 along a, 10 along b and 6.05 along c of the calculated Pnma cell"}, "vCPU_hours": 6.2, "longest_run": "Our DFT code, B3LYP DFPT Γ-point phonons with their ground state (24 atoms, 12 k-points): 18 min on 16 vCPUs (AMD EPYC)"}, {"method": "HSE06", "program": "our DFT code", "structure_from": "HSE06", "calculation": "the dielectric response", "qualified_as": {"refractive index": "of the electrons alone, at long wavelengths", "birefringence": "of the electrons alone, at long wavelengths; in size"}, "values": {"static permittivity": 6.91, "electronic permittivity": 2.07, "refractive index": 1.44, "birefringence": 0.00291}, "details": {"static permittivity": "a mean over directions, with 5.62 along a, 9.06 along b and 6.04 along c of the calculated Pnma cell"}, "vCPU_hours": 3.0, "longest_run": "Our DFT code, HSE06 DFPT permittivity and Born charges with their ground state (24 atoms, 8 k-points): 5.7 min on 16 vCPUs (AMD EPYC)"}, {"method": "HSE06+D3", "program": "our DFT code", "structure_from": "HSE06+D3", "calculation": "the dielectric response", "qualified_as": {"refractive index": "of the electrons alone, at long wavelengths", "birefringence": "of the electrons alone, at long wavelengths; in size"}, "values": {"static permittivity": 5.57, "electronic permittivity": 2.15, "refractive index": 1.47, "birefringence": 0.00304}, "details": {"static permittivity": "a mean over directions, with 4.89 along a, 6.74 along b and 5.08 along c of the calculated Pnma cell", "electronic permittivity": "a mean over directions, with 2.15 along a, 2.16 along b and 2.15 along c of the calculated Pnma cell"}, "vCPU_hours": 2.6, "longest_run": "Our DFT code, HSE06+D3 DFPT Γ-point phonons with their ground state (24 atoms, 12 k-points): 4.9 min on 16 vCPUs (AMD EPYC)"}, {"method": "HSEsol", "program": "our DFT code", "structure_from": "HSEsol", "calculation": "the dielectric response", "qualified_as": {"refractive index": "of the electrons alone, at long wavelengths", "birefringence": "of the electrons alone, at long wavelengths; in size"}, "values": {"static permittivity": 6.64, "electronic permittivity": 2.14, "refractive index": 1.46, "birefringence": 0.00296}, "details": {"static permittivity": "a mean over directions, with 5.44 along a, 8.66 along b and 5.82 along c of the calculated Pnma cell"}, "vCPU_hours": 5.3, "longest_run": "Our DFT code, HSEsol DFPT Γ-point phonons with their ground state (24 atoms, 12 k-points): 14 min on 16 vCPUs (AMD EPYC)"}, {"method": "PBE0", "program": "our DFT code", "structure_from": "PBE0", "calculation": "the dielectric response", "qualified_as": {"refractive index": "of the electrons alone, at long wavelengths", "birefringence": "of the electrons alone, at long wavelengths; in size"}, "values": {"static permittivity": 6.93, "electronic permittivity": 2.07, "refractive index": 1.44, "birefringence": 0.00308}, "details": {"static permittivity": "a mean over directions, with 5.64 along a, 9.03 along b and 6.12 along c of the calculated Pnma cell"}, "vCPU_hours": 12, "longest_run": "Our DFT code, PBE0 DFPT Γ-point phonons with their ground state (24 atoms, 12 k-points): 39 min on 16 vCPUs (Intel Xeon)"}, {"method": "r²SCAN0", "program": "our DFT code", "structure_from": "r²SCAN0", "calculation": "the dielectric response", "qualified_as": {"refractive index": "of the electrons alone, at long wavelengths", "birefringence": "of the electrons alone, at long wavelengths; in size"}, "values": {"static permittivity": 5.69, "electronic permittivity": 2.11, "refractive index": 1.45, "birefringence": 0.0031}, "details": {"static permittivity": "a mean over directions, with 4.94 along a, 6.96 along b and 5.15 along c of the calculated Pnma cell", "electronic permittivity": "a mean over directions, with 2.11 along a, 2.11 along b and 2.1 along c of the calculated Pnma cell"}, "vCPU_hours": 8.0, "longest_run": "Our DFT code, r²SCAN0 DFPT Γ-point phonons with their ground state (24 atoms, 12 k-points): 20 min on 16 vCPUs (AMD EPYC)"}, {"method": "r²SCANh", "program": "our DFT code", "structure_from": "r²SCANh", "calculation": "the dielectric response", "qualified_as": {"refractive index": "of the electrons alone, at long wavelengths", "birefringence": "of the electrons alone, at long wavelengths; in size"}, "values": {"static permittivity": 5.74, "electronic permittivity": 2.16, "refractive index": 1.47, "birefringence": 0.00316}, "details": {"static permittivity": "a mean over directions, with 5.06 along a, 6.95 along b and 5.23 along c of the calculated Pnma cell", "electronic permittivity": "a mean over directions, with 2.16 along a, 2.16 along b and 2.15 along c of the calculated Pnma cell"}, "vCPU_hours": 6.0, "longest_run": "Our DFT code, r²SCANh DFPT Γ-point phonons with their ground state (24 atoms, 12 k-points): 17 min on 16 vCPUs (AMD EPYC)"}]}}